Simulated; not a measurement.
{"formula": "CdO", "space_group": "P6_3mc", "property": "piezoelectric response", "method": {"name": "r²SCAN, from the Berry phases and stresses of strained cells, the Born charges and the vibrations at Γ, at 0 K", "program": "dft", "known_error": "In our tests of r²SCAN on three crystals like wurtzite, d₃₃ was 2 to 20% from the measured one, and a soft crystal's coefficients, or those whose electrons' and atoms' parts largely cancel, can be much further off."}, "notes": ["The coefficients are the independent ones of one domain, in Voigt's notation, with x along a and y in the plane of a and b. e is for a held strain, and d for a free crystal. Both change sign in the inverted crystal.", "The remaining notes are on the crystal's structure and ground state.", "The gap of an oxide of Zn, Cd, In or tetravalent Sn in r²SCAN is often half the real one."], "caution": "Some of these results are doubtful; see the notes after them.", "structure": {"cell": {"a": 3.608, "c": 11.568}, "sites": [["Cd", "2a", 0, 0, 0], ["Cd", "2b", "1/3", "2/3", 0.2503], ["O", "2a", 0, 0, 0.1909], ["O", "2b", "1/3", "2/3", 0.4404]], "relaxed_in": "r²SCAN", "starting_structure": "a calculated one from the Alexandria database"}, "values": {"largest_longitudinal_e_C_per_m2": null, "largest_longitudinal_d_pC_per_N": null, "largest_shear_d_pC_per_N": null, "size_of_hydrostatic_d_pC_per_N": null, "largest_longitudinal_g_mV_m_per_N": null, "largest_thickness_coupling_k2_percent": null, "largest_shear_thickness_coupling_k2_percent": null, "largest_clamped_film_e31f_C_per_m2": null, "largest_harvesting_figure_GPa": null, "e_C_per_m2": null, "d_pC_per_N": null}, "ground_state": {"method": "r²SCAN", "program": "dft", "energy_above_hull_meV_per_atom": 87, "magnetic_order": "none"}, "notes_on_the_results": {"notes": ["Those differ slightly, which adds to the error of any difference between the runs, and can by itself fail a check.", "The numbers that follow are only as calculated, and are too unsure to count as results. In r²SCAN the least direct gap is only 0.10 eV, under our limit of 0.3 eV, below which the response to a field may not be converged.", "Piezoelectric stress coefficients, with x along a and y in the plane of a and b: e₁₅ = −0.49, e₃₁ = −0.55 and e₃₃ = 1.27 C/m². Strain coefficients, for a free crystal, as calculated but too unsure to count: d₁₅ = −31.5, d₃₁ = −13.1 and d₃₃ = 28.5 pC/N.", "Elastic constants, with the atoms free and no field: C₁₁ = 134, C₁₂ = 106, C₁₃ = 91.1, C₃₃ = 128 and C₄₄ = 15.5 GPa.", "The longitudinal e is largest in size along c, at +1.27 C/m². Of that, −0.73 comes from the electrons with the atoms held, and +2.00 from the atoms' shifts, which follow the vibration at 328 cm⁻¹ (88% O and 12% Cd, by kinetic energy).", "A plate's most nearly longitudinal thickness vibration has a coupling k² of up to 9.2%, with the plate's normal along c. Along it, the static permittivity with the cell held is 14.0, and the stiffness against stretching is 128 GPa. A shear thickness vibration's k² is up to 20.6%, with the normal along any direction 32° from c. Its motion is along (x, y, z) = (0.87, 0.00, −0.50) if the normal lies between x and z, with an e of 0.79 C/m² in size and a stiffness at zero field of 19.3 GPa. The static permittivity along that normal is 14.3.", "In a film that its substrate holds in the plane, the transverse coefficient e₃₁,f, which is the charge on its faces for a stretch in the plane, is up to 1.45 C/m² in size, with the film's normal along c. With that normal, e₃₁,f is −1.45 C/m² for any stretch in the plane. Of the −1.45, +0.90 comes from the electrons with the atoms held, and −2.35 from the atoms' shifts, which follow the vibration at 328 cm⁻¹ (88% O and 12% Cd, by kinetic energy). The harvesting figure e₃₁,f²/ε is up to 15.5 GPa, with the normal along c, where the film's relative permittivity is 15.4.", "In size, the largest longitudinal d is 28.5 pC/N, along c. The largest voltage coefficient g of a plate with electrodes on its faces, which is d over the free crystal's permittivity, both along its normal, is 163 mV m/N, along c. The largest shear coefficient of any cut is 39.0 pC/N in size, with the field along any direction 31° from c, and the shear in a plane that contains the field. The hydrostatic coefficient, which is the polarisation that an equal pressure on all sides gives, is 2.3 pC/N in size. For a field along the polar axis, in whichever sense gives the larger result, the least of the three principal strain coefficients is −13.1 pC/N.", "A run warned that its k-mesh is coarse for the Berry phase, since the states at two neighbouring points overlap by only 0.78. So e and the figures that follow from it may be off, by an amount that we haven't tested.", "The remaining notes are on the crystal's structure and ground state.", "The crystal lies 87 meV per atom above another structure of this formula, a measured one (COD 9006671) in space group Fm-3m."]}, "run_times": {"this_property": ["r²SCAN DFPT Γ-point phonons, permittivity and Born charges with their ground state (8 atoms, 400 k-points, 2,904-point k-mesh for the density and further k-points of its own for the field's response): 67 s on 16 vCPUs (AMD EPYC).", "r²SCAN single point with Berry-phase polarisation, 3 runs (8 atoms, 676 k-points): 46 to 47 s each on 4 vCPUs (Intel Xeon), summing to 2.3 min.", "r²SCAN single point with Berry-phase polarisation, 2 runs (8 atoms, 676 k-points): 41 s each on 16 vCPUs (AMD EPYC).", "Together these used 49 vCPU-minutes."]}}